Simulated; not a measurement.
{"formula": "NaScP2S6", "space_group": "Fdd2", "property": "refractive index and optical absorption", "method": {"name": "r²SCAN by independent particles, moved to HSE06's gap, without excitons, local fields, phonons or spin–orbit coupling", "program": "dft", "known_error": "In our tests on 54 crystals with direct gaps over 1.2 eV, it missed the refractive index measured below the gap by 3% on average, while Abbe numbers were about a quarter too high, and absorption near the edge was often only half the measured."}, "notes": ["Local fields, which are strong in a molecule or a molecular ion, would lower the index most along its bonds, and can halve the birefringence.", "The onsets share the error of HSE06's gap. In our tests on 150 semiconductors to which it gave 1 to 4 eV, HSE06 missed the measured gap by 0.3 eV on average, and was up to about 1 eV too narrow in ionic ones.", "The remaining notes are on the crystal's structure and ground state.", "The gap in r²SCAN is typically 20 to 30% too narrow, by our tests."], "values": {"refractive_index_at_long_wavelengths": 2.14, "electronic_permittivity": 4.6, "refractive_index_at_589_nm": 2.24, "refractive_index_at_589_nm_by_polarisation": {"along a": 2.15, "along b": 2.23, "along c": 2.34}, "birefringence_at_long_wavelengths": 0.159, "birefringence_at_589_nm": 0.186, "abbe_number": 16, "onset_of_direct_absorption_at_1_per_μm_eV": 3.82, "onset_above_band_gap_eV": 0.06, "onset_of_direct_absorption_at_10_per_μm_eV": 3.88, "direct_absorption_at_589_nm_per_μm": 0, "efficiency_of_an_ideal_solar_cell_0.5_μm_thick_by_direct_absorption_percent": 0.2}, "structure": {"cell": {"a": 8.277, "b": 11.262, "c": 21.775}, "sites": [["Na", "8a", 0, 0, 0], ["Sc", "8a", 0, 0, 0.3351], ["P", "16b", 0.1093, 0.4421, 0.6731], ["S", "16b", -0.0024, 0.2712, 0.8489], ["S", "16b", 0.0259, 0.2356, 0.5026], ["S", "16b", 0.0258, 0.2733, 0.667]], "relaxed_in": "r²SCAN", "starting_structure": "a calculated one from the Open Quantum Materials Database"}, "ground_state": {"method": "r²SCAN", "program": "dft", "energy_above_hull_meV_per_atom": 0, "magnetic_order": "none"}, "notes_on_the_results": {"notes": ["Every transition is moved up by 0.78 eV, which makes the least direct gap 3.81 eV, as in HSE06. The band gap in HSE06 is 3.76 eV, and without phonons nothing is absorbed between the two.", "The transition across r²SCAN's least direct gap, at Γ, is weak: its Kane energy 2|p|²/m is 0.31 eV, as a mean over polarisations (0.00 along a, 0.00 along b and 0.92 along c). The first transition at that point whose mean Kane energy is 1 eV or more lies 0.81 eV higher. But absorption is strong just above that gap, so the transition across the least direct gap doesn't describe the edge.", "The polarisations' onsets lie close together: their spread, from where one reaches 1 per μm to where all do, is 0.03 eV.", "Up to 11 eV, the mean ε₂, smoothed, has peaks of 4.1 at 4.5 eV, 6.1 at 5.8 eV, 5.9 at 6.5 eV and 7.3 at 9.4 eV."]}, "run_times": {"this_property": ["HSE06 single point with band energies (20 atoms, 24 k-points, bands at 3 k-points): 29 s on 32 vCPUs (AMD EPYC).", "r²SCAN single point with independent-particle optics, 2 runs (20 atoms, 32 k-points): 32 s (1 k-point for the optics, 51 empty bands) and 7.6 min (102 empty bands) on 4 vCPUs (AMD EPYC).", "Together these used 48 vCPU-minutes."]}}